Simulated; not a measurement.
{"formula": "Ag3BiTe3", "space_group": "R-3", "property": "band gap under pressure", "method": {"name": "r²SCAN+rVV10, from cells of slightly less and more volume with the shape and atoms relaxed, at 0 K", "program": "dft", "known_error": "In our tests of r²SCAN on nine mostly stiff crystals without moments, the gap's dE/d ln V was on average 1.0 eV from the measured one and its dE/dP 7 meV per GPa, though a soft crystal's error per GPa can be many times that."}, "notes": ["The remaining notes are on the crystal's structure and ground state.", "The ground state's two gaps alone don't show whether spin–orbit coupling has inverted the bands.", "r²SCAN+rVV10 puts Cu's and Ag's filled d levels too high, so such a compound's gap is typically 0.6 to 1.1 eV too narrow, and can close.", "With spin–orbit coupling a gap in r²SCAN+rVV10 is usually too narrow, unless the bands are inverted, so it needn't be nearer the real one than the gap without."], "caution": "Some of these results are doubtful; see the notes after them.", "structure": {"cell": {"a": 7.717, "c": 22.679}, "sites": [["Ag", "18f", 0.0085, 0.3693, 0.3658], ["Bi", "6c", 0, 0, 0.1681], ["Te", "18f", 0.0005, 0.685, 0.4256]], "relaxed_in": "r²SCAN+rVV10", "starting_structure": "a calculated one from the Alexandria database"}, "values": {"gap_slope_with_pressure_meV_per_GPa": 7.5, "gap_slope_with_log_volume_eV": -0.29, "least_direct_gap_slope_with_log_volume_eV": 0.93, "hydrostatic_bulk_modulus_GPa": 38.5}, "ground_state": {"method": "r²SCAN+rVV10", "program": "dft", "energy_above_hull_meV_per_atom": 35, "band_gap_eV": 0.99, "band_gap_with_spin_orbit_eV": 0.54, "magnetic_order": "none"}, "notes_on_the_results": {"notes": ["With 2% less and more volume (steps of 0.02 in ln V), and the shape and atoms relaxed, the pressure changes by +0.81 and −0.73 GPa, which is a bulk modulus of 38.5 GPa. Each 1% of volume changes a by 0.37% and c by 0.26%.", "The r²SCAN+rVV10 gap changes by +8 meV when squeezed and by −4 meV when stretched, so dE/d ln V is −0.29 eV and dE/dP is 7.5 meV per GPa. The two sides differ, so that slope is rough.", "The least direct gap changes by −17 meV when squeezed and by +20 meV when stretched, so its dE/d ln V is 0.93 eV and its dE/dP is −24.2 meV per GPa.", "A slope of under 1 eV in the volume is within the method's error, so even its sign is unsure.", "Spin–orbit coupling may invert the bands, and these values, which leave it out, could then be far off."]}, "run_times": {"this_property": ["r²SCAN+rVV10 relaxation in a fixed cell, 5 runs (14 atoms, 100 k-points): from 13 s (2 steps) to 23 s (5 steps) on 16 vCPUs (AMD EPYC), summing to 94 s.", "r²SCAN+rVV10 single point with band energies, 3 runs (14 atoms, 25 k-points, bands at 19 k-points): 16 to 18 s each on 4 vCPUs (AMD EPYC), summing to 51 s.", "Together these used 28 vCPU-minutes."]}}